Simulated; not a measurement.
{"formula": "Tl3PbBr5", "space_group": "P4_1", "property": "refractive index and optical absorption", "method": {"name": "r²SCAN with spin–orbit coupling, by independent particles, with the shift that would give HSE06's gap without the coupling, and without excitons, local fields or phonons", "program": "dft", "known_error": "In our tests it missed 15 measured gaps of compounds of Tl, Pb or Bi by 0.4 eV on average, mostly too low, and eight refractive indices were 4% too high."}, "notes": ["Each transition is smeared by 0.1 eV, which limits how well an onset is placed.", "In our tests on five halides of Tl or Pb, HSE06's gap with the coupling was 0.4 to 1.0 eV narrower than the measured one.", "The remaining notes are on the crystal's structure and ground state.", "A real form can lie above another if it is made at high pressure or temperature. DFT can also misrank two forms, as r²SCAN puts rutile above anatase, and hcp Co above bcc.", "Without spin–orbit coupling, the gap in r²SCAN+rVV10 of a halide of Tl or Pb is typically about 10% too narrow.", "With spin–orbit coupling a gap in r²SCAN+rVV10 is usually too narrow, so it needn't be nearer the real one than the gap without."], "caution": "The crystal's structure or ground state is in some doubt; see the notes after the results.", "structure": {"cell": {"a": 8.702, "c": 15.297}, "sites": [["Tl", "4a", -0.0037, 0.1846, 0], ["Tl", "4a", 0.1216, 0.3127, 0.5833], ["Tl", "4a", 0.1805, 0.3611, 0.2652], ["Pb", "4a", 0.3025, 0.4941, 0.8457], ["Br", "4a", 0.011, 0.3336, 0.7996], ["Br", "4a", 0.0238, 0.8225, 0.9032], ["Br", "4a", 0.1738, 0.6519, 0.6725], ["Br", "4a", 0.1917, 0.4906, 0.0521], ["Br", "4a", 0.3607, 0.5139, 0.4547]], "relaxed_in": "r²SCAN+rVV10", "starting_structure": "a calculated one from the Materials Project"}, "values": {"refractive_index_at_long_wavelengths": 2.37, "electronic_permittivity": 5.63, "refractive_index_at_589_nm": 2.55, "refractive_index_at_589_nm_by_polarisation": {"across c": 2.54, "along c": 2.57}, "birefringence_at_long_wavelengths": 0.02, "birefringence_at_589_nm": 0.03, "abbe_number": 9.2, "onset_of_direct_absorption_at_1_per_μm_eV": 2.99, "onset_above_band_gap_eV": 0.11, "onset_of_direct_absorption_at_10_per_μm_eV": 3.28, "direct_absorption_at_589_nm_per_μm": 0, "efficiency_of_an_ideal_solar_cell_0.5_μm_thick_by_direct_absorption_percent": 4.8}, "ground_state": {"method": "r²SCAN+rVV10", "program": "dft", "energy_above_hull_meV_per_atom": 7, "magnetic_order": "none"}, "notes_on_the_results": {"notes": ["Every transition is moved up by 0.36 eV, which without the coupling would make the least direct gap 3.50 eV, as in HSE06. The coupling narrows r²SCAN's least direct gap by 0.62 eV, to 2.52 eV, which the shift makes 2.89 eV. It narrows r²SCAN's band gap by 0.62 eV, and the same change turns the 3.50 eV in HSE06 into 2.88 eV.", "The polarisations' onsets lie close together: their spread, from where one reaches 1 per μm to where all do, is 0.02 eV.", "Up to 10 eV, the mean ε₂, smoothed by 0.1 eV, has a peak of 8.2 at 5.1 eV.", "Sunlight (AM1.5G) offers 2.6 mA/cm² above the band gap of 2.88 eV, of which a film 500 nm thick on a mirror, with no reflection at its front, absorbs 2.0. With only the radiative loss of a perfect absorber with that gap, a film's efficiency would be 4.8%.", "Without the coupling, by the same functional and shift, absorption would reach 1 per μm at 3.58 eV, which is 0.08 eV above its band gap of 3.50 eV; the index at 589 nm would be 2.44; the Abbe number would be 13.1; a film's efficiency would be 1.0%.", "The remaining notes are on the crystal's structure and ground state.", "The crystal lies 7 meV per atom above another structure of this formula, a measured one (COD 1527625) in space group P2_12_12_1.", "The ground state's band edges weren't searched for again with spin–orbit coupling, so its gap with that may be too wide."]}, "run_times": {"this_property": ["r²SCAN single point (36 atoms, 8 k-points): 35 s on 4 vCPUs (Intel Xeon).", "r²SCAN single point (36 atoms, 36 k-points): 18 s on 16 vCPUs (Intel Xeon).", "r²SCAN single point with band energies, 2 runs (36 atoms, 8 k-points): 57 s (bands at 26 k-points) and 67 s (bands at 53 k-points) on 16 vCPUs (Intel Xeon).", "HSE06 single point with band energies (36 atoms, 4 k-points, bands at 6 k-points): 68 s on 32 vCPUs (Intel Xeon).", "r²SCAN+SOC single point with band energies (36 atoms, 8 k-points, with a search for the band edges over many further k-points): 97 s on 16 vCPUs (Intel Xeon).", "r²SCAN+SOC single point with independent-particle optics (36 atoms, 18 k-points, 144-point k-mesh for the optics, 750 bands): 22 min on 16 vCPUs (Intel Xeon).", "r²SCAN single point with independent-particle optics, 2 runs (36 atoms, 18 k-points, 375 bands): 81 s (k·p interpolation between the k-points) and 4.2 min (144-point k-mesh for the optics) on 16 vCPUs (Intel Xeon).", "Together these used 9.1 vCPU-hours."]}}